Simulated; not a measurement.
{"formula": "LiYF4", "space_group": "I4_1/a", "property": "the optical frequencies, with the atoms that move in each", "method": {"name": "lattice dynamics at Γ, starting from the crystal as relaxed in PBEsol", "program": "our DFT code", "run_in": "PBEsol", "as_run": ["Our DFT code calculated the vibrations at Γ by perturbation theory in PBEsol, for the relaxed crystal."], "in_general": "The harmonic frequencies at the zone centre of the primitive cell are calculated in the ground state's own method and magnetic order, for a metal or an insulator. They leave out the longitudinal shift, anharmonicity and the rest of the zone, so they can't show that a crystal is stable. Against 15 or more crystals' measurements, r²SCAN's and HSE06's highest frequency was typically 2 or 3% off, more if soft. Our DFT code gives the force constants, or VASP the forces on displaced atoms, from which our own scripts take them. The scripts impose the crystal's symmetry and the acoustic sum rule, and find the modes."}, "notes": ["Our DFT code calculated the vibrations at Γ by perturbation theory in PBEsol, for the relaxed crystal."], "values": {"lowest_optical_vibration_at_Γ_in_cm⁻¹": 139, "highest_vibration_at_Γ_without_the_longitudinal_shift_in_cm⁻¹": 453}, "structure": {"origin_choice": 2, "cell": {"a": 5.162, "c": 10.668}, "sites": [["Li", "4a", 0, 0.25, 0.125], ["Y", "4b", 0, 0.25, 0.625], ["F", "16f", 0.1654, 0.0317, 0.7938]], "relaxed_in": "PBEsol", "starting_structure": "a measured one from the Crystallography Open Database"}, "notes_on_the_results": {"notes": ["Optical vibrations at Γ in cm⁻¹, each with the element that has the largest share of its kinetic energy: 139 (×2, 89% F), 144 (100% F), 149 (×2, 67% F), 171 (60% F), 193 (×2, 58% Y), 196 (83% F), 230 (100% F), 236 (51% Y), 247 (40% F), 254 (100% F), 287 (×2, 80% F), 316 (×2, 96% F), 322 (×2, 76% F), 323 (71% F), 347 (62% Li), 349 (100% F), 358 (96% F), 364 (×2, 63% F), 371 (86% F), 418 (58% Li), 423 (100% F), 428 (×2, 88% Li), 444 (100% F), 453 (×2, 64% Li). In a polar crystal these are the transverse frequencies.", "Each element's frequency in cm⁻¹, if one of its atoms moved in every primitive cell, all in step, with the other atoms held, as a root mean square over sites and directions: Li 387, Y 211 and F 295. The root mean square of all the frequencies at Γ, with the three acoustic ones as zero, is 301 cm⁻¹."]}, "run_times": {"this_calculation": ["Our DFT code, PBEsol DFPT Γ-point phonons with their ground state (12 atoms, 75 k-points): 29 s on 16 vCPUs (AMD EPYC)."]}}